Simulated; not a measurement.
{"formula": "Nb6P2N", "space_group": "C2/m", "property": "relaxed structure and formation energy", "method": {"name": "r²SCAN", "program": "dft", "known_error": "On compounds other than oxides and halides in our tests, it missed measured formation enthalpies by 0.06 eV per atom and volumes by 1.6% on average. Its competing phases and elements may have used any of our builds. Put on one zero, their energies agreed within 0.13 meV per atom in nine of ten, but about one magnetic run in fifty ended in another state."}, "notes": ["A learned potential took the relaxation's first steps, and DFT finished it. No distortion of lower symmetry was looked for, except any that an order of spins or orbitals brings, so the crystal may be unstable against one.", "The hull is built from a list of measured and predicted phases of these elements, in the same method. Most of those were relaxed by a learned potential and then loosely by DFT, which in a few left the potential's cell as it was.", "In our tests the cohesive energies of 22 transition metals missed by 0.4 eV per atom on average, and a compound carries its elements' errors in proportion.", "The states at the Fermi level are averaged over about 0.1 eV.", "A label such as Nb1 counts that element's sites, in the structure's order.", "The formation energy is relative to bcc Nb, black P (measured enthalpies usually start from red P or else from white P, which lies higher) and N₂ molecules.", "Our list of phases has no other structure of this formula, so none was compared."], "values": {"formation_energy_eV_per_atom": -0.905, "energy_above_hull_meV_per_atom": 67, "cohesive_energy_eV_per_atom": 6.48, "band_gap_eV": 0.0, "states_at_fermi_level_per_eV_per_atom": 0.46, "unenhanced_sommerfeld_coefficient_mJ_per_K2_per_mol_of_atoms": 1.08, "density_g_per_cm3": 7.77, "volume_Å3_per_atom": 15.04, "magnetic_order": "none", "dimensions_of_bonding": 3, "is_polar": false, "nearest_neighbours_Å": {"Nb–N": 2.19, "Nb–P": 2.54}, "neighbours": {"Nb1": "1 N at 2.19 Å, 2 P at 2.61 Å and 11 Nb at 2.89 to 3.44 Å [1 more P at 3.23 Å]", "Nb2": "3 P (2 at 2.54 and 1 at 2.63 Å) and 11 Nb at 2.87 to 3.44 Å", "Nb3": "2 N at 2.19 Å (100° apart), 3 P (1 at 2.58 and 2 at 2.62 Å) and 10 Nb at 2.81 to 3.35 Å", "P": "8 Nb at 2.54 to 2.63 Å", "N": "6 Nb at 2.19 Å [NNb₆ octahedron, angles 80 to 100°]"}, "lowest_mixture_of_other_formulas": [{"formula": "Nb2P", "space_group": "Pmma", "share_of_atoms": 0.667, "formation_energy_eV_per_atom": -0.931, "structure_is_from": "the Materials Project"}, {"formula": "Nb2N", "space_group": "P-31m", "share_of_atoms": 0.333, "formation_energy_eV_per_atom": -1.052, "structure_is_from": "the Materials Project"}], "energy_above_that_mixture_meV_per_atom": 67}, "structure": {"cell": {"a": 10.411, "b": 3.353, "c": 7.759, "beta": 91.35}, "sites": [["Nb", "4i", 0.0467, 0, 0.7265], ["Nb", "4i", 0.3521, 0, 0.5654], ["Nb", "4i", 0.3694, 0, 0.9497], ["P", "4i", 0.2619, 0, 0.2459], ["N", "2a", 0, 0, 0]], "relaxed_in": "r²SCAN", "before_relaxation": {"source": "a calculated one from the Alexandria database", "space_group": "C2/m", "cell": {"a": 10.547, "b": 3.354, "c": 7.787, "beta": 91.22}, "sites": [["Nb", "4i", 0.0479, 0, 0.7249], ["Nb", "4i", 0.3526, 0, 0.5655], ["Nb", "4i", 0.3699, 0, 0.9495], ["P", "4i", 0.2622, 0, 0.2455], ["N", "2a", 0, 0, 0]]}}, "notes_on_the_results": {"notes": ["Through its 2 P and 1 N, Nb1 shares edges with 4 Nb, and corners with 11 Nb (Nb–P/N–Nb 71 to 180°). Through its 3 P, Nb2 shares edges with 4 Nb, and corners with 13 Nb (Nb–P–Nb 71 to 138°). Through its 3 P and 2 N, Nb3 shares edges with 9 Nb, and corners with 13 Nb (Nb–N/P–Nb 89 to 180°).", "No lower state came from starting with parallel spins."]}, "run_times": {"relaxation_and_ground_state": ["The learned potential PET-MAD, first guess at the structure, which DFT may not use (9 atoms): 21 s on 4 vCPUs (AMD EPYC).", "r²SCAN single point, 2 runs (9 atoms): 8 s (288 k-points, light settings) and 9 s (80 k-points, spin-polarised) on 4 vCPUs (AMD EPYC).", "r²SCAN single point, 3 runs (9 atoms): from 6 s (288 k-points, spin-polarised, light settings) to 11 s (750 k-points) on 16 vCPUs (AMD EPYC), summing to 25 s.", "r²SCAN relaxation, 2 runs (9 atoms): 12 s (288 k-points, 8 steps) and 21 s (750 k-points, 6 steps) on 16 vCPUs (AMD EPYC).", "r²SCAN single point with band energies (9 atoms, 324 k-points, bands at 451 k-points): 9 s on 16 vCPUs (AMD EPYC).", "Together these used 20 vCPU-minutes."]}}